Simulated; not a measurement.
{"series": "Cr through openings in monolayer 1H-MoS₂", "what_changes": "the opening", "about": "These values are gathered from the members' own records, and the series may have further members that aren't given here. A pair of members is compared in the methods that have both. The methods disagree on it if two put it in opposite orders, each by more than any stated margin, and it's otherwise too close to tell if one is within that margin. Signs are counted likewise. A percentage is null where the mean size is within the margin. Agreement between methods doesn't show that they're right.", "quantities": [{"quantity": "the barrier for one neutral atom to pass through, from where it lands on the upper face (0 where it falls into the opening; a low one can hide a deep trap, as it leaves out the energy to get away), in eV", "methods_and_checks": ["Plane-wave PAW DFT in our DFT code, on a neutral, free-standing sheet. r²SCAN+rVV10 (in TaS₂ and NbS₂, rev-vdW-DF2) relaxed the minima and paths, which the learned potential PET-MAD-S 1.6 proposed, and the other functionals are single points at its structures. The barriers are unchecked, as we found no measured one for a metal's passage through a known opening. Against related measurements, mostly on supported sheets or bulk crystals, r²SCAN+rVV10 missed two of our marks. Taking a top under the free atom's energy plus 0.3 eV as passable, it gave 4 of 5 reported outcomes (3 of them inferred with DFT's help), but not the only one that was blocked, Au at bilayer silica. For K on graphene it gave a binding 46% (0.46 eV) stronger, and a height just over 7% lower, than those on graphite, against marks of 25% and 7%. It met our marks on 6 bond lengths in graphene's holes (1.2% off on average; 4 are EXAFS fits of N-doped carbon powders) and on adatoms' sites and magnetism (5 of 6 right, but not Co's site). The search can miss a lower path or minimum. A second one, with other random starts and twice the effort, moved 5 of 58 random cases' barriers by over 0.1 eV: one down by 0.4 eV (53%), and four up by 8 to 14%. Another learned potential led DFT to a barrier over 0.1 eV lower in 2 of 27 (by 4 to 5%), and to such a deeper minimum in 1 of 28 (by 7% of its binding). Cells about twice as large moved 10 barriers by 0.05 eV on average (1.5% of their mean, but 45% of the smallest), and their binding energies by up to 7%, though the cases that depend most on the k-mesh weren't among them. In 4 cases VASP, on the same structures, differed by up to 0.02 eV in the barrier (at most 8%) and up to 0.13 eV in the binding energy (29% of that one)."]}, {"quantity": "the atom's binding energy in the deepest minimum that was found at the opening with the sheet's atoms in their places, from the free atom (positive where it binds), in eV", "methods_and_checks": ["Plane-wave PAW DFT in our DFT code, on a neutral, free-standing sheet. r²SCAN+rVV10 (in TaS₂ and NbS₂, rev-vdW-DF2) relaxed the minima and paths, which the learned potential PET-MAD-S 1.6 proposed, and the other functionals are single points at its structures. The barriers are unchecked, as we found no measured one for a metal's passage through a known opening. Against related measurements, mostly on supported sheets or bulk crystals, r²SCAN+rVV10 missed two of our marks. Taking a top under the free atom's energy plus 0.3 eV as passable, it gave 4 of 5 reported outcomes (3 of them inferred with DFT's help), but not the only one that was blocked, Au at bilayer silica. For K on graphene it gave a binding 46% (0.46 eV) stronger, and a height just over 7% lower, than those on graphite, against marks of 25% and 7%. It met our marks on 6 bond lengths in graphene's holes (1.2% off on average; 4 are EXAFS fits of N-doped carbon powders) and on adatoms' sites and magnetism (5 of 6 right, but not Co's site). The search can miss a lower path or minimum. A second one, with other random starts and twice the effort, moved 5 of 58 random cases' barriers by over 0.1 eV: one down by 0.4 eV (53%), and four up by 8 to 14%. Another learned potential led DFT to a barrier over 0.1 eV lower in 2 of 27 (by 4 to 5%), and to such a deeper minimum in 1 of 28 (by 7% of its binding). Cells about twice as large moved 10 barriers by 0.05 eV on average (1.5% of their mean, but 45% of the smallest), and their binding energies by up to 7%, though the cases that depend most on the k-mesh weren't among them. In 4 cases VASP, on the same structures, differed by up to 0.02 eV in the barrier (at most 8%) and up to 0.13 eV in the binding energy (29% of that one)."], "members": [{"member": "Nb in place of one Mo", "r²SCAN+rVV10": 3.04, "HSE06+rVV10": 3.12, "rev-vdW-DF2": 3.02, "RPBE": 2.47}, {"member": "O in place of both S atoms of one column", "note": "The path crosses the sheet about 3.6 Å from the defect's middle, and so beside the opening.", "r²SCAN+rVV10": 1.52, "HSE06+rVV10": 1.44, "rev-vdW-DF2": 1.62, "RPBE": 0.94}, {"member": "O in place of one S of the upper face", "note": "The path crosses the sheet about 3.6 Å from the defect's middle, and so beside the opening.", "r²SCAN+rVV10": 1.53, "HSE06+rVV10": 1.48, "rev-vdW-DF2": 1.63, "RPBE": 0.93}, {"member": "Re in place of one Mo", "note": "The top is a crossing of two electronic states, and not a smooth saddle. Other functionals would put that crossing elsewhere, so their single points there are probably too low.", "r²SCAN+rVV10": 1.44, "HSE06+rVV10": 1.35, "rev-vdW-DF2": 1.5, "RPBE": 0.94}, {"member": "a 21.8° tilt boundary of pentagons and heptagons, with Mo–Mo bonds", "r²SCAN+rVV10": 3.37, "HSE06+rVV10": 3.4, "rev-vdW-DF2": 3.44, "RPBE": 2.73}, {"member": "a 21.8° tilt boundary of pentagons and heptagons, with S–S bonds", "r²SCAN+rVV10": 4.65, "HSE06+rVV10": 4.45, "rev-vdW-DF2": 5.02, "RPBE": 4.03}, {"member": "no defect", "r²SCAN+rVV10": 1.37, "HSE06+rVV10": 1.21, "rev-vdW-DF2": 1.38, "RPBE": 0.83}, {"member": "one Mo vacancy", "r²SCAN+rVV10": 10.17, "HSE06+rVV10": 9.8, "rev-vdW-DF2": 10.73, "RPBE": 9.77}, {"member": "one S vacancy in the upper face", "r²SCAN+rVV10": 2.93, "HSE06+rVV10": 3.01, "rev-vdW-DF2": 2.92, "RPBE": 2.32}, {"member": "two S vacancies, one in each face and as close as they can be", "note": "The top is a crossing of two electronic states, and not a smooth saddle. Other functionals would put that crossing elsewhere, so their single points there are probably too low.", "r²SCAN+rVV10": 2.67, "HSE06+rVV10": 2.79, "rev-vdW-DF2": 2.66, "RPBE": 2.08}, {"member": "two neighbouring S vacancies in the upper face", "r²SCAN+rVV10": 2.94, "HSE06+rVV10": 2.95, "rev-vdW-DF2": 2.99, "RPBE": 2.41}, {"member": "a vacancy of one Mo and three of its S neighbours (cut from the upper face)", "r²SCAN+rVV10": 4.55, "HSE06+rVV10": 4.16, "rev-vdW-DF2": 4.88, "RPBE": 4.22}, {"member": "two neighbouring empty S columns", "r²SCAN+rVV10": 3.07, "HSE06+rVV10": 3.19, "rev-vdW-DF2": 3.05, "RPBE": 2.46}, {"member": "three empty S columns about one ring", "r²SCAN+rVV10": 3.37, "HSE06+rVV10": 3.2, "rev-vdW-DF2": 3.61, "RPBE": 2.93}, {"member": "a vacancy of one Mo and all its six S neighbours", "r²SCAN+rVV10": 5.13, "HSE06+rVV10": 4.83, "rev-vdW-DF2": 5.21, "RPBE": 4.69}], "agreement": {"margin": 0.1, "all methods": {"on_each_member's_sign": {"agree": 15, "disagree": 0}, "on_each_pair's_order": {"agree": 91, "disagree": 2, "too_close_to_tell": 12}}, "HSE06+rVV10 against r²SCAN+rVV10": {"on_each_member's_sign": {"agree": 15, "disagree": 0}, "on_each_pair's_order": {"agree": 94, "disagree": 0, "too_close_to_tell": 11}, "mean_difference": -0.0913, "mean_absolute_difference_as_percent_of_the_mean_size": 4.3, "mean_absolute_difference_in_changes_between_members_as_percent_of_their_mean_size": 9.2}, "rev-vdW-DF2 against r²SCAN+rVV10": {"on_each_member's_sign": {"agree": 15, "disagree": 0}, "on_each_pair's_order": {"agree": 94, "disagree": 0, "too_close_to_tell": 11}, "mean_difference": 0.127, "mean_absolute_difference_as_percent_of_the_mean_size": 3.9, "mean_absolute_difference_in_changes_between_members_as_percent_of_their_mean_size": 8.3}, "RPBE against r²SCAN+rVV10": {"on_each_member's_sign": {"agree": 15, "disagree": 0}, "on_each_pair's_order": {"agree": 94, "disagree": 0, "too_close_to_tell": 11}, "mean_difference": -0.533, "mean_absolute_difference_as_percent_of_the_mean_size": 15.5, "mean_absolute_difference_in_changes_between_members_as_percent_of_their_mean_size": 4.8}}}]}